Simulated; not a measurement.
{"formula": "MgPdTe", "space_group": "C2", "property": "orbital make-up of the electronic states", "method": {"name": "r²SCAN, with Löwdin's projections of the states", "program": "our DFT code", "known_error": "In our tests on 61 crystals, our DFT code and VASP agreed within 0.05 eV on a centre and 1 point on a share nine times in ten, but another choice of orbitals often changes a share by 10 to 60% of itself, and typically moves a centre by 0.1 eV, or by 0.3 for an early metal's d and 0.7 for a metal's p."}, "notes": ["Our DFT code projects the states on free atoms' orbitals, made orthogonal by Löwdin's method, and our own script averages over energy, so counts and shares are approximate.", "A shell's centre is the mean energy of the middle 80% of its filled states, over all its element's atoms, and its marks are the means around their 10% and 90% points. Its count includes its share of the bonds, so a formally empty shell has one too.", "Energies are from the valence-band top, and states are counted down to −12 eV, or −17 for Te 5s and Te 5p. A shell may have gaps between its marks, so its centre is a mean and needn't be a level. Weight in a distant band can pull a mark far out, and the centre too.", "The shares of the highest filled and the lowest empty state are means over any states that are degenerate with them. Those within 0.3 eV can differ, since a flatter band nearby can outweigh that state.", "The rest of the states lies in shells that aren't named, such as most elements' outer s, or in no orbital, as between the atoms. Most metals' empty p shells aren't projected on, so their neighbours' counts and shares take in part of that weight.", "These states are calculated without spin–orbit coupling, which would split Te 5p."], "caution": "The crystal's structure or ground state is in some doubt; see the notes after the results.", "values": {"filled_shells": {"Pd 4d": {"electrons_per_atom": 9.5, "centre_eV": -3.09, "lower_mark_eV": -4.8, "upper_mark_eV": -1.5}, "Te 5s": {"electrons_per_atom": 1.8, "centre_eV": -12.15, "lower_mark_eV": -12.6, "upper_mark_eV": -8.0}, "Te 5p": {"electrons_per_atom": 4.8, "centre_eV": -3.73, "lower_mark_eV": -6.0, "upper_mark_eV": -0.9}}, "shares_within_0.3_eV_of_the_valence_band_top_percent": {"Te 5p": 56, "Pd 4d": 30, "Te 5s": 1, "the rest": 13}, "shares_within_0.3_eV_of_the_conduction_band_bottom_percent": {"Te 5p": 26, "Te 5s": 23, "Pd 4d": 13, "the rest": 38}, "shares_of_the_highest_filled_state_percent": {"Te 5p": 59, "Pd 4d": 26, "the rest": 15}, "shares_of_the_lowest_empty_state_percent": {"Te 5s": 26, "Te 5p": 23, "Pd 4d": 17, "the rest": 34}}, "structure": {"cell": {"a": 7.958, "b": 4.633, "c": 7.542, "beta": 113.41}, "sites": [["Mg", "2a", 0, 0, 0], ["Mg", "2b", 0, 0.4108, 0.5], ["Pd", "4c", 0.1315, 0.5246, 0.8982], ["Te", "4c", 0.2463, 0.9289, 0.7115]], "relaxed_in": "r²SCAN", "starting_structure": "a calculated one from the Alexandria database"}, "ground_state": {"method": "r²SCAN", "program": "our DFT code", "energy_above_hull_meV_per_atom": 83, "magnetic_order": "none"}, "notes_on_the_results": {"notes": ["The remaining notes are on the crystal's structure and ground state.", "Another structure of this formula, one from OQMD in space group F-43m, lies 45 meV per atom below the crystal.", "Without spin–orbit coupling, a narrow gap in r²SCAN of a compound of Sb, Te, Hg or Tl can be too wide as well as too narrow."]}, "run_times": {"this_property": ["Our DFT code, r²SCAN single point with density of states (6 atoms, 8×8×8 k-mesh, 15×15×15 k-mesh for the density of states): 1.8 min on 16 vCPUs (Intel Xeon)."]}}